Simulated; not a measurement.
{"formula": "CsHICl", "space_group": "Pm", "property": "effective masses", "method": {"name": "r²SCAN+rVV10 without spin–orbit coupling or phonons, as the bare bands' conductivity masses, averaged over each edge's carriers at 300 K", "program": "The DFT code and BoltzTraP2 26.3.1", "known_error": "In our tests against HSE06 with spin–orbit coupling, r²SCAN's mean masses were 8% off for the electrons of 12 semiconductors and 13% off for the holes of nine, which were mostly too light."}, "notes": ["A carrier's mass is the harmonic mean over directions.", "The distance to the next band is the least at one k-point, among the states within 0.1 eV of the edge.", "Spin–orbit coupling on its heavy atoms can change the masses markedly.", "Values are capped at 50 mₑ. A heavier mass is only rough, and the interpolation's noise can make it far too light.", "Coordinates of k are in the reciprocal axes of the conventional cell.", "The remaining notes are on the crystal's structure and ground state.", "The gap of a halide in r²SCAN+rVV10 is typically 25 to 35% too narrow, by our tests.", "With spin–orbit coupling a gap in r²SCAN+rVV10 is usually too narrow, so it needn't be nearer the real one than the gap without."], "caution": "Some of these results are doubtful; see the notes after them.", "values": {"electron_mass_mₑ": 0.5, "electron_masses_by_direction_mₑ": {"at 11° from the normal to the ab plane": 0.43, "along b": 0.45, "at 11° from a": 0.72}, "electron_density_of_states_mass_mₑ": 0.5, "effective_density_of_conduction_states_at_300_K_per_cm3": 9e+18, "conduction_bottom_at": "Γ", "distance_to_the_next_conduction_band_eV": 0.44, "hole_mass_mₑ": 1.7, "hole_masses_by_direction_mₑ": {"along b": 0.71, "along a": 2.9, "normal to the ab plane": "over 50"}, "hole_density_of_states_mass_mₑ": 4.2, "effective_density_of_valence_states_at_300_K_per_cm3": 2.1e+20, "valence_top_at": "zone-boundary point k = (0, 0, 0.5)", "distance_to_the_next_valence_band_eV": 0.09}, "structure": {"cell": {"a": 5.959, "b": 4.872, "c": 5.432, "beta": 99.8}, "sites": [["Cs", "1a", 0, 0, 0], ["H", "1b", 0.227, 0.5, 0.6617], ["I", "1b", 0.5014, 0.5, 0.9782], ["Cl", "1b", 0.0204, 0.5, 0.4965]], "relaxed_in": "r²SCAN+rVV10", "starting_structure": "a calculated one from the Alexandria database"}, "ground_state": {"method": "r²SCAN+rVV10", "program": "dft", "energy_above_hull_meV_per_atom": 49, "magnetic_order": "none"}, "notes_on_the_results": {"notes": ["Holes, whose edge lies at the zone-boundary point k = (0, 0, 0.5): 0.71 mₑ along b, 2.88 along a and over 50 normal to the ab plane, with a harmonic mean of 1.69. Their density-of-states mass, with all bands and valleys, is 4.15 mₑ. At the edge's own wavevector, the next band lies 0.40 eV lower. Among the states within 0.1 eV of the edge, that vertical distance falls to about 0.09 eV.", "With spin–orbit coupling the valence top is at Γ, so the holes' masses may differ from these."]}, "run_times": {"this_property": ["r²SCAN+rVV10 single point with band energies (4 atoms, 60 k-points, bands at 102 k-points): 13 s on 4 vCPUs (Intel Xeon).", "r²SCAN+rVV10 single point with band energies, 4 runs (4 atoms, 60 k-points): from 4 s (bands at 254 k-points) to 13 s (bands at 320 k-points) on 16 vCPUs, summing to 35 s.", "BoltzTraP2, band interpolation and Boltzmann transport (4 atoms, 5 bands, 617 irreducible k-points): 8 s on 4 vCPUs (AMD EPYC).", "Together these used 11 vCPU-minutes."]}}